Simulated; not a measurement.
{"formula": "Sr4Hf3TiO12", "space_group": "P-1", "property": "band gap", "method": {"name": "HSE06, without phonons or spin–orbit coupling, but for the values that name the coupling", "program": "dft"}, "notes": ["Whether the gap is direct is left open, since the calculated cell is nearly 2 copies of a smaller one, whose bands it folds together.", "The change that spin–orbit coupling makes to the gap is from HSE06 made self-consistent with it."], "structure": {"cell": {"a": 5.714, "b": 5.716, "c": 8.1, "alpha": 90.03, "beta": 90.09, "gamma": 89.94}, "sites": [["Sr", "2i", 0.0183, 0.5019, 0.7429], ["Sr", "2i", 0.4837, 1.0018, 0.2575], ["Hf", "1a", 0, 0, 0], ["Hf", "1b", 0, 0, 0.5], ["Hf", "1e", 0.5, 0.5, 0], ["Ti", "1h", 0.5, 0.5, 0.5], ["O", "2i", 0.0123, 0.9411, 0.251], ["O", "2i", 0.2053, 0.2952, 0.0282], ["O", "2i", 0.2434, 0.2693, 0.4732], ["O", "2i", 0.2693, 0.7561, 0.529], ["O", "2i", 0.2952, 0.7946, 0.9691], ["O", "2i", 0.5064, 0.5541, 0.2579]], "relaxed_in": "r²SCAN", "starting_structure": "a calculated one from the Materials Project"}, "values": {"band_gap_eV": 4.33, "gap_type": null, "least_direct_gap_eV": null, "band_gap_with_spin_orbit_eV": 4.33}, "ground_state": {"method": "r²SCAN", "program": "dft", "energy_above_hull_meV_per_atom": 12, "band_gap_eV": 3.19, "band_gap_with_spin_orbit_eV": 3.18, "magnetic_order": "none"}, "notes_on_the_results": {"on_the_method": {"known_error": "In our tests on 35 oxides of early transition metals to which it gave over 4 eV, HSE06's gap was always wider than the measured one, mostly an edge of absorption, by 1.0 eV on average."}}, "run_times": {"this_property": ["HSE06 single point with band energies, 2 runs (20 atoms): 25 s (18 k-points, bands at 1 k-point) and 31 s (24 k-points, bands at 4 k-points) on 16 vCPUs.", "HSE06+SOC single point with band energies (20 atoms, 18 k-points, bands at 1 k-point): 1.9 min on 32 vCPUs (AMD EPYC).", "Together these used 77 vCPU-minutes."]}}